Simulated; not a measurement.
{"material": "amorphous B₀.₆Ga₀.₄O₁.₅ on monolayer MoS₂", "family": "amorphous insulators on monolayer channels", "design": {"channel": "MoS2", "host": "B", "guest": "Ga", "share": 0.4, "nitrogen": 0}, "what": "one periodic stack of amorphous B₀.₆Ga₀.₄O₁.₅ and monolayer MoS₂, with two interfaces", "formula": "Ga23Mo12B35H8O91S24", "method": "A stack is periodic, with one perfect trigonal prismatic sheet of 12 formula units between the two faces of a film of the insulator. The film was melted and quenched alone by the learned potential PET-MAD, with every mass set to 25 u, and four hydrogens on each face, which extra anions balance (two H₂O in an oxide). Restraints kept it within 21 Å, the anions apart, and each hydrogen on an anion near its face. That potential, with D3's dispersion, laid the sheet on the film and set the stack's height. Then r²SCAN+rVV10 relaxed its atoms for up to about eight steps at Γ, and r²SCAN at one other k-point lined up the sheet and the film's middle by the potentials at their atoms. The insulator's edges are medians over 6 cells of the glass alone, which PET-MAD quenched and r²SCAN relaxed. They are from PBE0 with 1/ε∞ of exact exchange, in one snapshot of PET-MAD's zero-point and 300 K vibrations. The sheet is cut from the 2H crystal, as r²SCAN+rVV10 relaxes that. Its edges are the free sheet's in HSE06, each moved as spin–orbit coupling moves r²SCAN's. The code is our DFT code, but for the crystal, the spin–orbit shifts and the glass's ε∞, which are VASP's.", "check_against_measurements": {"summary": "This method failed its check, against 20 barriers for holes by photoemission on MoS₂ and WS₂ of one or more layers. A change of insulator was 1.31 eV off (root mean square), where 0.5 was allowed and predicting no change gives 1.28. The values were 1.0 eV off, and the worst, one each of TiO₂ and ZnO, 2.5 eV. Three changes of channel on silica were 0.95 eV off, against 0.57. Six conduction edges by internal photoemission were from 0.4 eV too low to 1.4 eV too high. These figures are from before hydrogen was tethered to the anions in the melt. The channel's gap, which the barrier for electrons subtracts, is unchecked, as are the density, the permittivity and the bonds.", "properties": {}}, "caveats": ["The barriers rest on the dipoles of the film's faces, which the potential and the assumed amount of hydrogen set, and the standard errors leave that out. The potential feels no long-range field, and nothing keeps a film unpolarised. So a stack's barriers are for the film's middle, between faces whose own can differ by 2 eV. An insulator that is grown on a sheet may meet it quite differently, and its screening of the sheet's gap isn't included.", "A stack has a gap if r²SCAN gives it over 0.3 eV at its one k-point. The others are averaged in, and the mean is unsound if they are the majority.", "By our own rule, a cell is partly crystallised if its cations' strongest Bragg peak is over half a perfect crystal's. Glassy ones have 0.15 to 0.4 of it, and some lie between.", "The hybrid's gaps of these glasses can miss those of real films by about 2 eV either way. Silica's is 9.9 eV against a measured 8.9 (Afanas'ev and Stesmans, 2000).", "The quick quench leaves defects in some films, such as molecules of water, or silicon with under four anions."], "this_stack": {"electron_barrier_ev": 2.53, "hole_barrier_ev": 2.724, "r2scan_gap_at_one_k_point_ev": 2.108}, "mean_of_all_stacks": {"electron_barrier_ev": 1.578, "hole_barrier_ev": 3.681, "percent_with_a_gap": 100.0}, "partly_crystallised": false, "strongest_bragg_peak_of_the_cations": 0.189, "closest_pair_across_without_hydrogen": {"atoms": "S–O", "angstrom": 2.95}, "hydrogens_on_no_anion": 0, "oxygens_with_two_or_more_hydrogens": 0, "quench_ps": 14.1, "structure_from_learned_potential": {"lattice_angstrom": [[11.0, 0.0, 0.0], [-5.5, 9.526, 0.0], [0.0, 0.0, 26.076]], "sites_fractional": [["Mo", 0.1603, 0.6573, 0.0502], ["S", 0.8264, 0.3226, 0.9911], ["S", 0.8274, 0.3251, 0.1099], ["Mo", 0.3269, 0.9916, 0.0505], ["S", 0.9935, 0.658, 0.9904], ["S", 0.9922, 0.6555, 0.1092], ["Mo", 0.161, 0.1578, 0.0509], ["S", 0.8266, 0.824, 0.9912], ["S", 0.8274, 0.8246, 0.1108], ["Mo", 0.3282, 0.4914, 0.051], ["S", 0.9943, 0.1568, 0.9916], ["S", 0.9938, 0.1579, 0.1103], ["Mo", 0.4946, 0.8243, 0.0507], ["S", 0.1617, 0.491, 0.9909], ["S", 0.1609, 0.4919, 0.1103], ["Mo", 0.4938, 0.3245, 0.0509], ["S", 0.1603, 0.9914, 0.991], ["S", 0.1603, 0.9912, 0.1103], ["Mo", 0.6602, 0.6578, 0.051], ["S", 0.3277, 0.3247, 0.9914], ["S", 0.3278, 0.3244, 0.1107], ["Mo", 0.8274, 0.9906, 0.0509], ["S", 0.4944, 0.6574, 0.9912], ["S", 0.4946, 0.6589, 0.1107], ["Mo", 0.6602, 0.1569, 0.0508], ["S", 0.3281, 0.8253, 0.9912], ["S", 0.3264, 0.825, 0.1097], ["Mo", 0.8258, 0.4902, 0.0499], ["S", 0.4942, 0.1585, 0.9911], ["S", 0.4935, 0.1577, 0.1104], ["Mo", 0.9932, 0.8242, 0.0506], ["S", 0.6587, 0.4912, 0.9912], ["S", 0.6609, 0.4913, 0.1102], ["Mo", 0.9945, 0.3242, 0.0506], ["S", 0.6614, 0.9911, 0.9912], ["S", 0.6611, 0.9908, 0.1104], ["O", 0.8555, 0.219, 0.79], ["B", 0.4365, 0.9482, 0.7467], ["O", 0.1438, 0.6439, 0.5009], ["O", 0.7286, 0.3266, 0.504], ["O", 0.6562, 0.5743, 0.2372], ["O", 0.7805, 0.5251, 0.8728], ["B", 0.5708, 0.634, 0.6701], ["O", 0.0671, 0.9706, 0.2532], ["O", 0.7282, 0.4395, 0.4278], ["O", 0.4982, 0.2509, 0.7878], ["O", 0.9889, 0.0146, 0.8378], ["Ga", 0.8974, 0.3327, 0.6275], ["O", 0.705, 0.3002, 0.8525], ["O", 0.622, 0.8709, 0.5522], ["O", 0.8199, 0.5039, 0.2377], ["B", 0.6567, 0.8877, 0.8694], ["O", 0.0842, 0.5665, 0.7706], ["B", 0.4659, 0.3361, 0.3702], ["O", 0.9687, 0.8585, 0.3687], ["O", 0.0728, 0.0289, 0.4383], ["O", 0.7593, 0.9009, 0.4768], ["B", 0.6695, 0.3836, 0.4742], ["B", 0.8595, 0.4907, 0.4066], ["Ga", 0.9392, 0.8972, 0.4816], ["O", 0.9097, 0.7393, 0.4504], ["O", 0.893, 0.7426, 0.2606], ["O", 0.0665, 0.9673, 0.7342], ["O", 0.2941, 0.2705, 0.7668], ["O", 0.0564, 0.4103, 0.5807], ["B", 0.6932, 0.8304, 0.5231], ["B", 0.4529, 0.3951, 0.4625], ["O", 0.2812, 0.072, 0.8139], ["Ga", 0.4414, 0.207, 0.2918], ["O", 0.9063, 0.6137, 0.3769], ["O", 0.3204, 0.6589, 0.5882], ["B", 0.903, 0.4414, 0.238], ["O", 0.9738, 0.4239, 0.6899], ["Ga", 0.7021, 0.0285, 0.5953], ["O", 0.3459, 0.5811, 0.7833], ["O", 0.3396, 0.3885, 0.4874], ["B", 0.0684, 0.3178, 0.5479], ["O", 0.0944, 0.7933, 0.2073], ["O", 0.3434, 0.8012, 0.4509], ["O", 0.8237, 0.7376, 0.7634], ["B", 0.0275, 0.8385, 0.2371], ["B", 0.82, 0.421, 0.872], ["O", 0.0169, 0.9676, 0.5434], ["O", 0.4639, 0.4119, 0.41], ["Ga", 0.4145, 0.4679, 0.7614], ["Ga", 0.9272, 0.1338, 0.8356], ["Ga", 0.9373, 0.6572, 0.7646], ["Ga", 0.4723, 0.9198, 0.2554], ["O", 0.9405, 0.432, 0.409], ["O", 0.0435, 0.5088, 0.2401], ["O", 0.7933, 0.9508, 0.3196], ["O", 0.544, 0.0032, 0.6255], ["O", 0.3801, 0.0133, 0.2898], ["Ga", 0.1972, 0.7145, 0.8134], ["O", 0.5946, 0.2618, 0.2425], ["B", 0.353, 0.0726, 0.3976], ["Ga", 0.9852, 0.3076, 0.4322], ["B", 0.1333, 0.242, 0.3523], ["O", 0.3226, 0.2439, 0.2458], ["B", 0.6676, 0.8756, 0.2955], ["O", 0.4254, 0.9867, 0.5449], ["O", 0.9524, 0.4578, 0.881], ["O", 0.5652, 0.0456, 0.7605], ["Ga", 0.1691, 0.7, 0.2433], ["B", 0.4334, 0.9846, 0.5959], ["O", 0.8268, 0.2953, 0.2341], ["O", 0.8071, 0.4674, 0.7677], ["O", 0.037, 0.7091, 0.7021], ["B", 0.3302, 0.0264, 0.6716], ["B", 0.2739, 0.9087, 0.3241], ["B", 0.359, 0.1972, 0.7899], ["O", 0.065, 0.7763, 0.813], ["O", 0.6653, 0.7898, 0.2549], ["O", 0.6332, 0.0268, 0.4573], ["O", 0.0704, 0.0923, 0.3502], ["O", 0.3708, 0.8064, 0.7717], ["O", 0.4182, 0.095, 0.4415], ["O", 0.5127, 0.524, 0.7027], ["B", 0.5874, 0.651, 0.2427], ["O", 0.8299, 0.1589, 0.6558], ["O", 0.3143, 0.1404, 0.6772], ["O", 0.1607, 0.3135, 0.2213], ["O", 0.5649, 0.5217, 0.8091], ["B", 0.9088, 0.1144, 0.6833], ["O", 0.268, 0.9462, 0.3734], ["Ga", 0.647, 0.412, 0.8079], ["Ga", 0.8822, 0.8552, 0.7055], ["O", 0.9632, 0.8122, 0.6398], ["B", 0.2616, 0.6772, 0.4718], ["O", 0.517, 0.8306, 0.8823], ["B", 0.6844, 0.2036, 0.2327], ["O", 0.0532, 0.2018, 0.687], ["O", 0.1194, 0.314, 0.3896], ["O", 0.3016, 0.6416, 0.6808], ["B", 0.0426, 0.9976, 0.3902], ["Ga", 0.129, 0.6016, 0.6946], ["O", 0.7874, 0.3865, 0.5931], ["B", 0.4348, 0.7187, 0.7726], ["O", 0.3474, 0.9572, 0.7141], ["B", 0.4211, 0.8718, 0.8737], ["O", 0.8822, 0.1294, 0.4498], ["O", 0.7179, 0.7102, 0.663], ["O", 0.448, 0.5802, 0.2338], ["O", 0.0358, 0.2878, 0.875], ["B", 0.0205, 0.7302, 0.6497], ["O", 0.3481, 0.7605, 0.2231], ["O", 0.7389, 0.7373, 0.537], ["B", 0.7593, 0.2999, 0.5516], ["O", 0.8636, 0.9853, 0.6], ["O", 0.7894, 0.1922, 0.5564], ["O", 0.2154, 0.3088, 0.3102], ["O", 0.5025, 0.6751, 0.6378], ["Ga", 0.9347, 0.926, 0.3023], ["O", 0.4722, 0.0147, 0.8616], ["Ga", 0.6747, 0.7164, 0.8031], ["B", 0.7513, 0.0267, 0.4605], ["O", 0.3177, 0.9692, 0.6245], ["Ga", 0.6577, 0.1249, 0.8193], ["B", 0.7913, 0.6096, 0.2456], ["O", 0.0657, 0.6597, 0.62], ["O", 0.6229, 0.0675, 0.2234], ["Ga", 0.1747, 0.1479, 0.7087], ["O", 0.369, 0.1871, 0.367], ["O", 0.5746, 0.7802, 0.767], ["B", 0.2579, 0.4466, 0.4806], ["B", 0.2276, 0.2913, 0.26], ["Ga", 0.8063, 0.79, 0.6007], ["B", 0.9807, 0.0523, 0.568], ["O", 0.2823, 0.777, 0.8738], ["B", 0.9269, 0.7322, 0.4002], ["O", 0.301, 0.5744, 0.4625], ["B", 0.37, 0.658, 0.6347], ["Ga", 0.1479, 0.6135, 0.567], ["O", 0.7334, 0.0316, 0.8581], ["O", 0.0512, 0.1956, 0.5652], ["Ga", 0.0915, 0.9589, 0.8041], ["O", 0.1118, 0.3634, 0.4967], ["O", 0.556, 0.8864, 0.3088], ["O", 0.5372, 0.3776, 0.3256], ["O", 0.8327, 0.9865, 0.7054], ["O", 0.7119, 0.8035, 0.8647], ["Ga", 0.9215, 0.3844, 0.7578], ["O", 0.5503, 0.3834, 0.4904], ["Ga", 0.4551, 0.9721, 0.4782], ["O", 0.1891, 0.7796, 0.3072], ["H", 0.4069, 0.6422, 0.2319], ["H", 0.6536, 0.3652, 0.2432], ["H", 0.1105, 0.3623, 0.2306], ["H", 0.3291, 0.2362, 0.209], ["H", 0.9854, 0.3848, 0.8809], ["H", 0.3986, 0.0348, 0.8493], ["H", 0.0739, 0.2661, 0.9047], ["H", 0.8533, 0.6185, 0.8824]]}, "structure_after_r2scan": {"lattice_angstrom": [[11.0, 0.0, 0.0], [-5.5, 9.526, 0.0], [0.0, 0.0, 26.076]], "sites_fractional": [["Mo", 0.0725, 0.6036, 0.0523], ["S", 0.7388, 0.2701, 0.9923], ["S", 0.7388, 0.2707, 0.1118], ["Mo", 0.2384, 0.9364, 0.0524], ["S", 0.9061, 0.6051, 0.9928], ["S", 0.9054, 0.6032, 0.1124], ["Mo", 0.0719, 0.1034, 0.0518], ["S", 0.7389, 0.7703, 0.9929], ["S", 0.7383, 0.77, 0.1128], ["Mo", 0.2398, 0.437, 0.0524], ["S", 0.9047, 0.103, 0.9922], ["S", 0.9063, 0.1041, 0.1124], ["Mo", 0.4056, 0.7695, 0.0518], ["S", 0.0735, 0.4371, 0.993], ["S", 0.0726, 0.4366, 0.1122], ["Mo", 0.4061, 0.27, 0.0518], ["S", 0.0716, 0.9361, 0.9923], ["S", 0.0724, 0.9382, 0.1121], ["Mo", 0.5719, 0.6032, 0.0524], ["S", 0.239, 0.2704, 0.9919], ["S", 0.2397, 0.2692, 0.1116], ["Mo", 0.7392, 0.9371, 0.0527], ["S", 0.4058, 0.6029, 0.992], ["S", 0.4053, 0.6037, 0.1122], ["Mo", 0.5721, 0.1033, 0.0525], ["S", 0.2385, 0.7702, 0.9925], ["S", 0.2401, 0.7696, 0.1116], ["Mo", 0.7387, 0.4372, 0.052], ["S", 0.4055, 0.1026, 0.9923], ["S", 0.4053, 0.1033, 0.1124], ["Mo", 0.9055, 0.7706, 0.0528], ["S", 0.5724, 0.4373, 0.9921], ["S", 0.5718, 0.4363, 0.1122], ["Mo", 0.9058, 0.2701, 0.0523], ["S", 0.5731, 0.9376, 0.9928], ["S", 0.5714, 0.9357, 0.1121], ["O", 0.8724, 0.2288, 0.7898], ["B", 0.4529, 0.957, 0.745], ["O", 0.1611, 0.6544, 0.4998], ["O", 0.7515, 0.3393, 0.5021], ["O", 0.6855, 0.5895, 0.2395], ["O", 0.7819, 0.5236, 0.8742], ["B", 0.5853, 0.6441, 0.6684], ["O", 0.096, 0.9851, 0.2508], ["O", 0.7565, 0.4674, 0.4292], ["O", 0.5152, 0.2625, 0.7809], ["O", 0.0063, 0.0236, 0.8358], ["Ga", 0.9124, 0.341, 0.627], ["O", 0.7125, 0.3032, 0.8502], ["O", 0.6424, 0.884, 0.5488], ["O", 0.8495, 0.5199, 0.2435], ["B", 0.6733, 0.8942, 0.8662], ["O", 0.1002, 0.5743, 0.7698], ["B", 0.4878, 0.3501, 0.3708], ["O", 0.0014, 0.8831, 0.3669], ["O", 0.106, 0.0565, 0.4358], ["O", 0.7856, 0.9163, 0.4754], ["B", 0.6943, 0.402, 0.4742], ["B", 0.8869, 0.514, 0.4075], ["Ga", 0.9707, 0.9267, 0.4787], ["O", 0.9432, 0.7675, 0.4492], ["O", 0.9214, 0.7602, 0.2629], ["O", 0.0816, 0.9758, 0.7326], ["O", 0.308, 0.279, 0.7646], ["O", 0.0734, 0.4235, 0.5809], ["B", 0.7152, 0.8422, 0.521], ["B", 0.4747, 0.4088, 0.4636], ["O", 0.3005, 0.0835, 0.8114], ["Ga", 0.466, 0.2208, 0.2931], ["O", 0.9368, 0.6368, 0.3771], ["O", 0.3367, 0.6772, 0.5871], ["B", 0.9314, 0.4565, 0.2396], ["O", 0.9869, 0.4334, 0.6892], ["Ga", 0.7176, 0.0361, 0.5942], ["O", 0.3605, 0.5896, 0.7819], ["O", 0.3626, 0.404, 0.4888], ["B", 0.088, 0.3317, 0.5486], ["O", 0.1147, 0.7986, 0.2074], ["O", 0.3657, 0.8164, 0.4528], ["O", 0.8394, 0.7454, 0.7617], ["B", 0.0535, 0.8499, 0.2373], ["B", 0.8229, 0.4208, 0.8732], ["O", 0.0384, 0.9852, 0.5423], ["O", 0.4825, 0.4227, 0.411], ["Ga", 0.4282, 0.4762, 0.7593], ["Ga", 0.944, 0.1421, 0.8356], ["Ga", 0.954, 0.6672, 0.7637], ["Ga", 0.4995, 0.9382, 0.254], ["O", 0.9634, 0.4499, 0.4097], ["O", 0.0722, 0.5221, 0.2414], ["O", 0.8251, 0.9761, 0.3176], ["O", 0.5605, 0.0057, 0.6266], ["O", 0.4068, 0.0277, 0.2901], ["Ga", 0.2136, 0.7222, 0.8121], ["O", 0.6211, 0.2786, 0.2447], ["B", 0.3799, 0.0872, 0.3979], ["Ga", 0.0071, 0.3248, 0.4331], ["B", 0.1635, 0.2678, 0.3532], ["O", 0.3318, 0.243, 0.2508], ["B", 0.6978, 0.8961, 0.2945], ["O", 0.4608, 0.0131, 0.5448], ["O", 0.9532, 0.456, 0.8854], ["O", 0.5819, 0.0536, 0.7589], ["Ga", 0.1976, 0.7134, 0.2436], ["B", 0.4553, 0.9962, 0.5957], ["O", 0.8531, 0.3119, 0.2326], ["O", 0.8247, 0.4776, 0.768], ["O", 0.0537, 0.719, 0.7011], ["B", 0.3452, 0.0341, 0.6698], ["B", 0.3018, 0.9227, 0.3243], ["B", 0.3764, 0.207, 0.7861], ["O", 0.0843, 0.7871, 0.811], ["O", 0.6974, 0.807, 0.2555], ["O", 0.6566, 0.0391, 0.4547], ["O", 0.1014, 0.1178, 0.3477], ["O", 0.3863, 0.8152, 0.7699], ["O", 0.4456, 0.1121, 0.4418], ["O", 0.5272, 0.5338, 0.7008], ["B", 0.6182, 0.6682, 0.2434], ["O", 0.8438, 0.1678, 0.6554], ["O", 0.3256, 0.1455, 0.6757], ["O", 0.1881, 0.3349, 0.2248], ["O", 0.5788, 0.529, 0.8067], ["B", 0.9226, 0.1237, 0.6832], ["O", 0.2967, 0.9604, 0.3737], ["Ga", 0.6607, 0.4191, 0.8058], ["Ga", 0.8967, 0.8643, 0.7044], ["O", 0.9793, 0.8232, 0.639], ["B", 0.2825, 0.6908, 0.4723], ["O", 0.5325, 0.8348, 0.8776], ["B", 0.7103, 0.221, 0.2322], ["O", 0.067, 0.212, 0.6869], ["O", 0.1438, 0.3325, 0.3918], ["O", 0.315, 0.6468, 0.6795], ["B", 0.0743, 0.023, 0.3877], ["Ga", 0.1432, 0.6098, 0.6931], ["O", 0.8024, 0.3933, 0.592], ["B", 0.4499, 0.7269, 0.7706], ["O", 0.3637, 0.9662, 0.7124], ["B", 0.4381, 0.8789, 0.8711], ["O", 0.9074, 0.1461, 0.451], ["O", 0.7327, 0.7217, 0.6617], ["O", 0.4797, 0.5994, 0.2331], ["O", 0.0484, 0.2946, 0.8759], ["B", 0.0359, 0.7405, 0.6489], ["O", 0.376, 0.7793, 0.2214], ["O", 0.7573, 0.7477, 0.5359], ["B", 0.7765, 0.3084, 0.5501], ["O", 0.8816, 0.9956, 0.5998], ["O", 0.8057, 0.1999, 0.5555], ["O", 0.251, 0.343, 0.3133], ["O", 0.5175, 0.6859, 0.6359], ["Ga", 0.9642, 0.9473, 0.3003], ["O", 0.4901, 0.0226, 0.8603], ["Ga", 0.6886, 0.7228, 0.8003], ["B", 0.7755, 0.0412, 0.4596], ["O", 0.3361, 0.9784, 0.6224], ["Ga", 0.6748, 0.1319, 0.8175], ["B", 0.8203, 0.6255, 0.249], ["O", 0.078, 0.6682, 0.6189], ["O", 0.6488, 0.0854, 0.2218], ["Ga", 0.1881, 0.1567, 0.7073], ["O", 0.3935, 0.2004, 0.367], ["O", 0.5893, 0.7875, 0.7643], ["B", 0.2802, 0.461, 0.4817], ["B", 0.2548, 0.3129, 0.2635], ["Ga", 0.8225, 0.8002, 0.5996], ["B", 0.9996, 0.0658, 0.5682], ["O", 0.2991, 0.7867, 0.8721], ["B", 0.9594, 0.7577, 0.3991], ["O", 0.3235, 0.589, 0.4634], ["B", 0.3853, 0.6697, 0.6333], ["Ga", 0.1625, 0.6254, 0.5661], ["O", 0.7498, 0.039, 0.8571], ["O", 0.0679, 0.2093, 0.5667], ["Ga", 0.1105, 0.9693, 0.8025], ["O", 0.1338, 0.3777, 0.4977], ["O", 0.5851, 0.9058, 0.3071], ["O", 0.5584, 0.3938, 0.3262], ["O", 0.8479, 0.9964, 0.7059], ["O", 0.73, 0.8115, 0.8613], ["Ga", 0.9377, 0.3937, 0.7573], ["O", 0.5741, 0.3988, 0.491], ["Ga", 0.4817, 0.9882, 0.4782], ["O", 0.2166, 0.7939, 0.3073], ["H", 0.4385, 0.661, 0.2305], ["H", 0.6788, 0.382, 0.2464], ["H", 0.1428, 0.3893, 0.2336], ["H", 0.2891, 0.1794, 0.2218], ["H", 0.9897, 0.3866, 0.8844], ["H", 0.4168, 0.0437, 0.8485], ["H", 0.1015, 0.2812, 0.9024], ["H", 0.8493, 0.6143, 0.888]]}, "definitions": "The barrier for holes is the channel's valence edge less the insulator's, and that for electrons is the insulator's conduction edge less the channel's. By our own rule, the glass's valence edge passes over one filled level for every 20 anions, which in oxides usually puts it 0.2 to 0.7 eV under the highest, and with nitrogen can put it further. Its conduction edge passes over up to as many empty levels that are spread over fewer than ten atoms.", "run_times": ["r²SCAN and HSE06 on the channel in our DFT code, 2 runs (3 to 12 atoms): 8 to 30 s each on 16 vCPUs (AMD EPYC, Intel Xeon).", "melt, quench and vibrations of the glass with PET-MAD, 6 runs (125 atoms): 2,158 to 3,386 s each on 4 vCPUs (AMD EPYC).", "r²SCAN relaxation of the glass in our DFT code, 6 runs (125 atoms): 205 to 811 s each on 16 vCPUs (AMD EPYC, Intel Xeon).", "levels of the glass in our DFT code, once with HSE06 and twice with dielectric-dependent PBE0, 6 runs (125 atoms): 286 to 542 s each on 16 vCPUs (AMD EPYC).", "melt and quench of the film with PET-MAD, 16 runs (157 atoms): 2,192 to 3,874 s each on 4 vCPUs (AMD EPYC).", "relaxation of the sheet on the film with PET-MAD and D3, 16 runs (193 atoms): 557 to 1,065 s each on 4 vCPUs (AMD EPYC).", "r²SCAN+rVV10 relaxation of the stack in our DFT code, 16 runs (193 atoms): 68 to 177 s each on 16 vCPUs (AMD EPYC, Intel Xeon)."]}